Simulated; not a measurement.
{"formula": "SrCoIn4", "space_group": "Pmma", "property": "orbital make-up of the electronic states", "method": {"name": "r²SCAN, with Löwdin's projections of the states", "program": "our DFT code", "known_error": "In our tests on 61 crystals, our DFT code and VASP agreed within 0.05 eV on a centre and 1 point on a share nine times in ten, but another choice of orbitals often changes a share by 10 to 60% of itself, and typically moves a centre by 0.1 eV, or by 0.3 for an early metal's d and 0.7 for a metal's p."}, "notes": ["Our DFT code projects the states on free atoms' orbitals, made orthogonal by Löwdin's method, and our own script averages over energy, so counts and shares are approximate.", "A shell's centre is the mean energy of the middle 80% of its filled states, over all its element's atoms, and its marks are the means around their 10% and 90% points. Its count includes its share of the bonds, so a formally empty shell has one too.", "Energies are from the Fermi level, and states are counted down to −12 eV, or −17 for In 5s and In 5p. A shell may have gaps between its marks, so its centre is a mean and needn't be a level. Weight in a distant band can pull a mark far out, and the centre too.", "Densities of states are of both spins, and are converged to about 5%, except beside narrow peaks and in dips. Those at the Fermi level are averaged over about 0.1 eV, so beside a steep edge they take in its tail.", "The rest of the states lies in shells that aren't named, such as most elements' outer s, or in no orbital, as between the atoms. Most metals' empty p shells aren't projected on, so their neighbours' counts and shares take in part of that weight.", "The empty d shell of Sr is projected on for the shares, and not for the counts.", "The d shell of Sr is wide enough to take in part of the neighbours' states, so its weight at the Fermi level can be too high.", "These states are calculated without spin–orbit coupling, which would split In 5p.", "The remaining notes are on the crystal's structure and ground state.", "r²SCAN puts the magnetic metals Cr, Fe and Co too low in energy beside many of their compounds, so one that has been made can seem unstable, most of all where that element is among its competing phases."], "caution": "The crystal's structure or ground state is in some doubt; see the notes after the results.", "structure": {"cell": {"a": 8.551, "b": 4.303, "c": 7.665}, "sites": [["Sr", "2e", 0.25, 0, 0.3968], ["Co", "2e", 0.25, 0, 0.8212], ["In", "2a", 0, 0, 0], ["In", "2f", 0.25, 0.5, 0.0573], ["In", "4j", 0.0709, 0.5, 0.6971]], "relaxed_in": "r²SCAN", "starting_structure": "a calculated one from the Open Quantum Materials Database"}, "values": {"filled_shells": {"Co 3d": {"electrons_per_atom": 8.0, "centre_eV": -1.37, "lower_mark_eV": -2.5, "upper_mark_eV": -0.5}, "In 5s": {"electrons_per_atom": 1.2, "centre_eV": -5.4, "lower_mark_eV": -8.7, "upper_mark_eV": -2.0}, "In 5p": {"electrons_per_atom": 2.2, "centre_eV": -2.91, "lower_mark_eV": -7.2, "upper_mark_eV": -0.6}}, "states_at_the_fermi_level_per_eV_per_atom": 0.28, "mean_states_per_eV_per_atom_in_ranges_from_the_fermi_level": {"−1.5 to 0 eV": 0.9, "−0.3 to 0 eV": 0.5, "0 to 0.3 eV": 0.24, "0 to 1.5 eV": 0.4}, "shares_at_the_fermi_level_percent": {"In 5p": 44, "Co 3d": 33, "Sr 4d": 13, "In 5s": 6, "the rest": 4}, "states_at_the_fermi_level_per_eV_per_atom_of_its_element": {"Sr 4d": 0.22, "Co 3d": 0.57, "In 5s": 0.027, "In 5p": 0.19}}, "ground_state": {"method": "r²SCAN", "program": "our DFT code", "energy_above_hull_meV_per_atom": 81, "magnetic_order": "antiferromagnetic"}, "notes_on_the_results": {"notes": ["Within 1.5 eV of the Fermi level the density of states, per eV and atom and averaged over about 0.1 eV, is highest (1.42) at −1.05 eV. It stays above half of that from −2.23 to −0.38 eV, which reaches beyond those 1.5 eV. Within 1.5 eV of the Fermi level it is lowest (0.22) at +0.40 eV.", "The remaining notes are on the crystal's structure and ground state.", "Learned potentials relaxed some other structures of this formula and put them higher, and DFT didn't calculate them, so one may still be lower.", "Only some starts reach its moments, and DFT often gives such a metal moments that the real one lacks, so this one's may not be real."]}, "run_times": {"this_property": ["Our DFT code, r²SCAN single point with density of states, 2 runs (24 atoms, 80 k-points, 576-point k-mesh for the density of states, spin-polarised): 2.8 to 2.9 min each on 16 vCPUs (AMD EPYC).", "Of these, the runs added for the analysis of the shells (methods run: r²SCAN) used 44 vCPU-minutes.", "Of these, the runs added for the analysis of the Fermi level (methods run: r²SCAN) used 47 vCPU-minutes.", "A calculation may also rest on runs that weren't added for it."]}}